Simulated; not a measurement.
{"formula": "MgPd3", "space_group": "P6_3/mmc", "property": "plasma frequency and Fermi velocity", "method": {"name": "r²SCAN", "program": "The DFT code and BoltzTraP2 26.3.1", "known_error": "In our tests on 28 metals, its plasma frequencies missed the measured ones by 13% in the median and were mostly too high, most of all in the magnets Fe and FeSn, at 1.7 and 2.6 times the measured."}, "notes": ["BoltzTraP2 interpolated the bands from 15785 irreducible k-points. The sums over the Fermi surface are at 300 K, without spin–orbit coupling. The plasma frequency is Drude's, unscreened. All electrons are taken to have one mean free path λ, which isn't calculated. Correlations that make electrons heavier are left out.", "These are the figures of the magnetic order that is given, and can change much with that order."], "caution": "The crystal's structure or ground state is in some doubt; see the notes after the results.", "structure": {"cell": {"a": 5.587, "c": 4.514}, "sites": [["Mg", "2c", "1/3", "2/3", 0.25], ["Pd", "6h", 0.8333, 0.6666, 0.25]], "relaxed_in": "r²SCAN", "starting_structure": "a calculated one from the Alexandria database"}, "values": {"plasma_frequency_eV": 4.61, "rms_fermi_velocity_1e5_m_per_s": 3.16, "resistivity_times_mean_free_path_1e-16_ohm_m2": 9.31, "lowest_plasma_frequency_eV": 3.85, "highest_plasma_frequency_eV": 4.94, "resistivity_times_mean_free_path_along_best_axis_1e-16_ohm_m2": 8.84, "resistivity_times_mean_free_path_along_worst_axis_1e-16_ohm_m2": 10.4, "spin_polarisation_of_current_percent": 5}, "ground_state": {"method": "r²SCAN", "program": "dft", "energy_above_hull_meV_per_atom": 21, "magnetic_order": "ferromagnetic", "kind_of_order_is_decided_in_this_method": false}, "notes_on_the_results": {"notes": ["The plasma frequency is 4.94 eV in the ab plane and 3.85 along c, with a root mean square of 4.61.", "The resistivity times λ is 8.84 × 10⁻¹⁶ Ω m² in the ab plane and 10.4 along c, with a harmonic mean of 9.31.", "The mean plasma frequency is 3.34 eV for the majority spin and 3.18 eV for the minority spin, which add in squares. In these sums the two spins have 0.54 and 0.69 states per eV and atom, with root-mean-square velocities of 3.46 and 2.91 × 10⁵ m/s. With one relaxation time, the current's spin polarisation is 5%, in favour of the majority spin.", "The remaining notes are on the crystal's structure and ground state.", "The crystal lies 21 meV per atom above another structure of this formula, one from the Materials Project in space group I4/mmm.", "The magnetic order is undecided, since the lowest states are too close to rank with confidence. DFT often gives a metal weak moments that the real one lacks, so this one's may not be real."]}, "run_times": {"this_property": ["r²SCAN single point with band energies, 54 runs (8 atoms, 891 k-points, spin-polarised): from 10 s (bands at 320 k-points) to 45 s (bands at 563 k-points) on 16 vCPUs, summing to 21 min.", "BoltzTraP2, band interpolation and Boltzmann transport, 5 runs (8 atoms): from 8 s (13 bands, 152 irreducible k-points) to 74 s (17 bands, 2,268 irreducible k-points) on 4 vCPUs (AMD EPYC), summing to 2.1 min.", "BoltzTraP2, band interpolation and Boltzmann transport, 2 runs (8 atoms): 4.1 min (15 bands, 5,800 irreducible k-points) and 35 min (17 bands, 15,785 irreducible k-points) on 32 vCPUs (AMD EPYC).", "Together these used 26 vCPU-hours."]}}